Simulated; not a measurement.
{"formula": "KAu(IO3)4", "space_group": "C2", "property": "point defect", "of": {"defect": "interstitial O"}, "method": {"name": "r²SCAN supercell at one k-point, searched from several starting structures in PBEsol, corrected for its size, and set against HSE06's band edges", "program": "VASP 6.6.1, with our DFT code for the band edges and the permittivity, and pydefect 0.10.1 for the correction"}, "notes": ["Charges from +4 to −2 were calculated, in a supercell of 72 atoms whose images lie 10.0 Å apart. There, at one mean-value k-point, away from Γ, VASP relaxed 26 defect structures with PBEsol, and then, with r²SCAN, the best at each charge that the defect held. A relaxation stops, often at its first step in the second functional, once it is predicted to gain under 4 meV more in the first or 8 meV in the second, and that gain is counted. One that runs out of steps may have up to 50 meV left. The size correction (after Kumagai and Oba) uses a static permittivity of 6.8 to 11.2 by axis.", "Each charge's spin was chosen at a k-point that splits degenerate levels, and in PBEsol unless another came close there, so a higher one may be the true one. Only its likeliest places were calculated, so a lower one may have been missed. Only the nearest neighbours are listed, so longer bonds may be left out.", "The remaining notes are on the crystal's structure and ground state.", "In our tests on compounds of Rh, Ir, Pd, Pt or Au with oxygen or a halogen, the gap in r²SCAN was typically 30 to 50% narrower than HSE06's, which may itself be too wide."], "caution": "Some of these results are doubtful; see the notes after them.", "values": {"stable_charges": null, "transition_levels": null, "formation_energy_with_fermi_level_at_valence_band_top_eV": null, "formation_energy_with_fermi_level_in_mid_gap_eV": null}, "structure": {"cell": {"a": 13.477, "b": 5.485, "c": 8.373, "beta": 108.96}, "sites": [["K", "2a", 0, -0.008, 0], ["Au", "2b", 0, 0.8187, 0.5], ["I", "4c", 0.1533, 0.506, 0.3423], ["I", "4c", 0.1786, 0.5553, 0.8341], ["O", "4c", 0.0263, 0.4297, 0.1983], ["O", "4c", 0.1029, 0.8366, 0.7308], ["O", "4c", 0.1177, 0.82, 0.4043], ["O", "4c", 0.15, 0.3466, 0.5291], ["O", "4c", 0.1984, 0.1473, 0.1888], ["O", "4c", 0.1962, 0.6819, 0.0409]], "relaxed_in": "r²SCAN", "starting_structure": "a calculated one from the Materials Project"}, "ground_state": {"method": "r²SCAN", "program": "our DFT code", "energy_above_hull_meV_per_atom": 0, "magnetic_order": "none"}, "notes_on_the_results": {"notes": ["The band edges are HSE06's, by our DFT code, 3.7 eV apart. Aligned by the mean electrostatic potential, HSE06's valence-band top lies 0.69 eV below r²SCAN's, and its conduction-band bottom 0.44 eV above r²SCAN's, whose gap is 2.61 eV with the supercell's settings. These values leave out spin–orbit coupling, which widens the ground state's gap by 0.02 eV. Unless it is said below, a deep level stays put while those edges move, so its depth changes by that edge's shift.", "The defect's levels aren't settled, since at a charge of −2 a run didn't finish or didn't settle.", "The study goes on without counting those runs of the defect, so none of the numbers below is settled. As the Fermi level rises through the gap, the defect's charge goes from +4 to +2, then +1, then 0, then −2. (+4/+2) lies 0.05 eV above the valence-band top and 3.69 eV below the conduction-band bottom. It takes more than one electron at once, but there the charge +3 lies 0.09 eV higher, so near that a negative U isn't shown. (+2/+1) lies 1.39 eV above the valence-band top and 2.35 eV below the conduction-band bottom. (+1/0) lies 1.90 eV above the valence-band top and 1.83 eV below the conduction-band bottom. (0/−2) lies 2.50 eV above the valence-band top and 1.24 eV below the conduction-band bottom. It takes more than one electron at once (negative U), and there the charge −1 lies 0.31 eV higher.", "At a charge of −2, it has 3 I at 2.18 to 2.26 Å and 4 O at 2.56 to 2.65 Å, and one O atom has moved 1.3 Å away from it. At a charge of 0, it has 1 O at 1.44 Å. At a charge of +1, with one unpaired electron and 88% of the atoms' spin on two O, it has 1 O at 1.29 Å. At a charge of +2, with two unpaired electrons and 94% of the atoms' spin on two O, it has 1 O at 1.24 Å, and one I atom has moved 1.0 Å away from it. At a charge of +4, it has 2 O at 1.30 Å, and 2 I atoms have moved 0.7 to 1.0 Å away from it.", "Formation energy, not settled: 1.60 eV with the Fermi level in mid-gap (−1.75 eV at the valence-band top and −0.85 eV at the conduction-band bottom), with a chemical potential, counted from the element at 0 K, of 0.00 eV for O, in equilibrium with solid K₂Au(IO₃)₅ from the Materials Project and solid Au₂O₃ from the Materials Project. By these energies the crystal can't form from I₂ and O₂ at 1000 K and 1 bar (−1.06 eV for I and −1.10 eV for O), so the growth that needs the least of those gases is taken, whether or not it is the best. Where the energy is below zero, the defect would form until it had moved the Fermi level.", "At a charge of 0 the defect can capture a hole from the valence-band top, which frees 1.90 eV. Its luminescence isn't settled, since its levels aren't, so these numbers are only for information. The atoms then move, by 5.2 amu^½ Å in mass-weighted distance, and give 1.16 eV to phonons, so the emission peaks at 0.75 eV. Of that relaxation, 0.23 eV is the correction for the cell's size, mostly for the ions' polarisation beyond it. The motion and its forces are only those within the cell. By the forces that set off that motion, the phonons' mean energy is 42 meV, and so the Huang–Rhys factor is 27. That makes the band 0.52 eV wide at half its height in the cold, and 0.63 eV at 300 K. The two states' parabolas cross 0.12 eV up, which is the classical barrier to capture without light. Any error in HSE06's gap passes into these energies.", "At a charge of −2 at least one starting structure didn't settle, or rearranged the whole cell, and is left out. That near the valence-band top, and at so high a charge, (+4/+2) may not lie in the gap at all, given the error of the correction for the cell's size.", "Another form of this crystal is 2 meV per atom lower, so this one may be unstable to a distortion that this supercell can't hold."], "on_the_method": {"known_error": "This sort of defect wasn't checked systematically, but donors' levels deeper than 0.1 eV were 0.4 eV from measured ones on average, and anion vacancies' 0.6 eV; formation energies were 0.5 eV off for Schottky and Frenkel pairs, nearly all in halides, and a like calculation of neutral oxygen vacancies was 0.8 eV off."}}, "run_times": {"this_property": ["Our DFT code, r²SCAN single point (18 atoms, 36 k-points): 22 s on 4 vCPUs (Intel Xeon).", "Our DFT code, HSE06 single point with band energies (18 atoms, 36 k-points, bands at 3 k-points): 4.1 min on 16 vCPUs (Intel Xeon).", "Our DFT code, r²SCAN single point with band energies (18 atoms, 72 k-points, bands at 4 k-points): 38 s on 4 vCPUs (Intel Xeon).", "Our DFT code, r²SCAN DFPT Γ-point phonons, permittivity and Born charges with their ground state (18 atoms, 50 k-points, further k-points of its own for the field's response): 96 s on 16 vCPUs (Intel Xeon).", "pydefect, finite-size charge corrections, 29 runs: 2 to 3 s each on 4 vCPUs, summing to 65 s.", "Its runs, timed or not, include those on the perfect crystal, and any on an element, but not those behind its hull of competing phases."]}}